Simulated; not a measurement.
{"formula": "Cs2SnBr6", "space_group": "Fm-3m", "property": "the gap and the moments in a hybrid functional", "method": {"name": "a hybrid functional, starting from the crystal as relaxed in r²SCAN+rVV10", "program": "dft", "settings": {"hybrid": "r2SCANh"}, "run_in": "r²SCANh", "as_run": ["The DFT code calculated the crystal as relaxed in r²SCAN+rVV10, with no atom moved, in r²SCANh, which has 10% exact exchange at every range, with the rest of exchange and correlation from r²SCAN."], "in_general": "Bands and any moments are made self-consistent in the hybrid from the ground state's magnetic order, with atoms held and without spin–orbit coupling. The less a crystal screens, the more exact exchange it needs. In our tests against 125 nonmagnetic solids' measured gaps, HSE06 was mostly nearer where PBE0 gave under 5 eV, which averaged 0.5 too wide. PBE0 was nearer above. Beyond 6.5 eV both fell short. The DFT code gives the levels and the moments, and our own scripts find the band edges among them."}, "notes": ["The DFT code calculated the crystal as relaxed in r²SCAN+rVV10, with no atom moved, in r²SCANh, which has 10% exact exchange at every range, with the rest of exchange and correlation from r²SCAN."], "structure": {"cell": {"a": 10.778}, "sites": [["Cs", "8c", 0.25, 0.25, 0.25], ["Sn", "4a", 0, 0, 0], ["Br", "24e", 0.2434, 0, 0]], "relaxed_in": "r²SCAN+rVV10", "starting_structure": "a calculated one from the Materials Project"}, "values": {"band_gap_by_r²SCANh_in_eV": 2.32}, "notes_on_the_results": {"notes": ["Band gap (r²SCANh): 2.32 eV, direct, at Γ. r²SCAN+rVV10's own gap is 1.66 eV, and direct."]}, "run_times": {"this_calculation": ["r²SCANh single point with band energies (9 atoms, 3×3×3 k-mesh, bands at 3 k-points): 10 s on 16 vCPUs (AMD EPYC)."]}}